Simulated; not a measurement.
{"formula": "ZrC", "space_group": "Fm-3m", "property": "phonon spectrum", "method": {"name": "harmonic phonons by finite displacements in r²SCAN", "program": "The DFT code for the forces and phonopy 4.13 for the interpolation, with our own scripts for the force constants and sums", "known_error": "In our tests on crystals that r²SCAN makes metals without moments, the entropy at 298 K was typically 2% from the measured one and at worst 13% too low (13 crystals), the highest optical frequency at Γ, without any longitudinal shift, typically 4% and at worst 14% (14), and the zone's boundary wasn't tested."}, "notes": ["The force constants are from frozen waves at 8 distinct wavevectors, on a superlattice that is at least 13 Å across.", "The electrons are smeared by 0.15 eV, which weakens any anomaly that comes from the Fermi surface.", "The sums over the modes are given whether or not the crystal survives to each temperature, and leave out anharmonicity, thermal expansion and the electrons' part.", "The k-points can move a metal's low modes far: in our tests a denser mesh raised one by half in one metal, and made a large imaginary one real in another.", "An instability that the Fermi surface causes between the calculated wavevectors could be missed, as could a weak one to a uniform strain.", "The Debye temperature is that of a Debye spectrum with the same mean frequency, and can lie far from the usual one, which rests on the sound waves.", "The dispersion's lines are in the reciprocal axes of the conventional cell, and run from Γ up to the wave that doubles the primitive cell. A point with * is interpolated, which is least sure for the lowest branches, and can make a real mode imaginary."], "values": {"has_imaginary_modes": false, "highest_frequency_cm-1": 673, "optical_frequencies_at_gamma_cm-1": [405, 405, 405], "frequencies_at_zone_boundary_cm-1": {"L": [179, 179, 331, 519, 519, 673], "X": [206, 206, 261, 450, 450, 549]}, "dispersion_cm-1": {"(ζ, 0, 0)": {"ζ = 0": [0, 0, 0, 405, 405, 405], "ζ = 1/4*": [91, 91, 134, 414, 414, 505], "ζ = 1/2": [152, 152, 214, 425, 425, 603], "ζ = 3/4*": [193, 193, 253, 441, 441, 585], "ζ = 1": [206, 206, 261, 450, 450, 549]}, "(ζ, ζ, 0)": {"ζ = 0": [0, 0, 0, 405, 405, 405], "ζ = 1/4*": [115, 124, 186, 431, 456, 552], "ζ = 1/2": [173, 202, 283, 491, 529, 638], "ζ = 3/4*": [201, 249, 264, 494, 534, 583], "ζ = 1": [206, 206, 261, 450, 450, 549]}, "(ζ, ζ, ζ)": {"ζ = 0": [0, 0, 0, 405, 405, 405], "ζ = 1/8*": [79, 79, 127, 421, 421, 479], "ζ = 1/4": [134, 134, 227, 463, 463, 599], "ζ = 3/8*": [167, 167, 301, 503, 503, 661], "ζ = 1/2": [179, 179, 331, 519, 519, 673]}}, "density_of_states": {"bin_width_cm-1": 40, "percent_of_modes": [0, 0, 1, 5, 15, 14, 9, 6, 0, 0, 3, 8, 13, 11, 4, 8, 3]}, "mean_frequency_cm-1": 372, "mean_frequency_by_element_cm-1": {"Zr": 217, "C": 527}, "debye_temperature_of_the_mean_frequency_K": 714, "widest_gap_cm-1": 74, "branch_groups": [{"branches": 3, "range_cm-1": [0, 331], "kinetic_energy_percent": {"Zr": 99}}, {"branches": 3, "range_cm-1": [405, 673], "kinetic_energy_percent": {"C": 99}}], "zero_point_energy_meV_per_atom": 69.2, "vibrational_free_energy_meV_per_atom": {"50 K": 69, "100 K": 68, "200 K": 62, "298 K": 48, "600 K": -30, "1000 K": -189}, "vibrational_entropy_J_per_K_mol_atoms": {"50 K": 0.4, "100 K": 3.0, "200 K": 10.2, "298 K": 16.9, "600 K": 31.8, "1000 K": 43.9}, "isochoric_heat_capacity_J_per_K_mol_atoms": {"50 K": 1.5, "100 K": 6.6, "200 K": 14.5, "298 K": 18.8, "600 K": 23.1, "1000 K": 24.2}, "isochoric_specific_heat_at_298_K_J_per_g_K": 0.364, "mean_on_site_force_constant_N_per_m": {"Zr": 274, "C": 201}, "rms_displacement_along_one_axis_at_298_K_Å": {"Zr": 0.048, "C": 0.06}, "rms_displacement_along_one_axis_at_0_K_Å": {"Zr": 0.03, "C": 0.053}}, "measured": ["The measured heat capacity is 18.95 ± 0.4 J/(K·mol of atoms), at 298 K (quoted by Ushakov et al., Materials, 2019).", "The measured standard entropy is 16.65 J/(K·mol of atoms), at 298 K (quoted by Ushakov et al., Materials, 2019).", "A measured heat capacity is at constant pressure, and so tends to lie above one at constant volume. It also includes any share of the spins and of the conduction electrons.", "A measured entropy includes any share of the spins and of the conduction electrons, and what expansion adds, which a value at a fixed volume leaves out.", "Measured: Debye temperature 649 K (calorimetric, per gram-atom of alloy, low-temperature heat capacity).", "Measured: Debye temperature 700 K (from elastic constants, per gram-atom basis, average or preferred value).", "Measured: Debye temperature 587 K (diffraction).", "Measured: heat capacity 9.13 cal/(mol K), or 19.1 J/(K·mol of atoms) (298.15 K).", "Measured: heat capacity 37.899 J/(mol K) (single crystal, 298.15 K).", "Measured: heat capacity 9 cal/(mol K) (single crystal, 298.15 K).", "Measured: standard entropy 33.32 J/(mol K) (298 K).", "Measured: standard entropy 7.9 cal/(mol K) (298.15 K).", "Measured: zone-centre TO phonon 13 THz (zone-centre optical mode, TO and LO not distinguished)."], "structure": {"cell": {"a": 4.711}, "sites": [["Zr", "4a", 0, 0, 0], ["C", "4b", 0.5, 0.5, 0.5]], "relaxed_in": "r²SCAN", "starting_structure": "a measured one from the Crystallography Open Database"}, "ground_state": {"method": "r²SCAN", "program": "dft", "energy_above_hull_meV_per_atom": 0, "magnetic_order": "none"}, "notes_on_the_results": {"notes": ["The zone's boundary is listed only where a wave doubles the cell. The softest mode there has 100% of its kinetic energy on Zr, and moves the atoms mostly across the wavevector. Zr moves furthest."]}, "run_times": {"this_property": ["r²SCAN single point (2 atoms, 20×20×20 k-mesh): 3 s on 4 vCPUs (Intel Xeon).", "r²SCAN single point, 11 runs: from 13 s (2 atoms, 20×20×20 k-mesh) to 54 s (8 atoms, 2,000 k-points) on 16 vCPUs, summing to 6.1 min.", "phonopy, phonon spectrum and thermal properties from given force constants (2 atoms): 2 s on 4 vCPUs (Intel Xeon).", "phonopy, phonon density of states from given force constants (2 atoms): 3 s on 4 vCPUs (Intel Xeon).", "phonopy, phonon dispersion from given force constants (2 atoms): 2 s on 4 vCPUs (Intel Xeon).", "Together these used 99 vCPU-minutes."]}}